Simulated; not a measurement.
{"formula": "Pd4Te3Se2", "space_group": "C2/m", "property": "orbital make-up of the electronic states", "method": {"name": "r²SCAN, with Löwdin's projections of the states", "program": "our DFT code", "known_error": "In our tests on 61 crystals, our DFT code and VASP agreed within 0.05 eV on a centre and 1 point on a share nine times in ten, but another choice of orbitals often changes a share by 10 to 60% of itself, and typically moves a centre by 0.1 eV, or by 0.3 for an early metal's d and 0.7 for a metal's p."}, "notes": ["Our DFT code projects the states on free atoms' orbitals, made orthogonal by Löwdin's method, and our own script averages over energy, so counts and shares are approximate.", "A shell's centre is the mean energy of the middle 80% of its filled states, over all its element's atoms, and its marks are the means around their 10% and 90% points. Its count includes its share of the bonds, so a formally empty shell has one too.", "Energies are from the Fermi level, and states are counted down to −12 eV, or −17 for Te 5s, Te 5p and Se 4p. A shell may have gaps between its marks, so its centre is a mean and needn't be a level. Weight in a distant band can pull a mark far out, and the centre too.", "Densities of states are of both spins, and are converged to about 5%, except beside narrow peaks and in dips. Those at the Fermi level are averaged over about 0.1 eV, so beside a steep edge they take in its tail.", "The rest of the states lies in shells that aren't named, such as most elements' outer s, or in no orbital, as between the atoms. Most metals' empty p shells aren't projected on, so their neighbours' counts and shares take in part of that weight.", "These states are calculated without spin–orbit coupling, which would split Se 4p and Te 5p."], "values": {"filled_shells": {"Pd 4d": {"electrons_per_atom": 9.1, "centre_eV": -3.14, "lower_mark_eV": -5.0, "upper_mark_eV": -1.6}, "Te 5s": {"electrons_per_atom": 1.8, "centre_eV": -11.7, "lower_mark_eV": -12.6, "upper_mark_eV": -6.3}, "Te 5p": {"electrons_per_atom": 4.0, "centre_eV": -3.55, "lower_mark_eV": -5.8, "upper_mark_eV": -0.8}, "Se 4p": {"electrons_per_atom": 4.5, "centre_eV": -3.53, "lower_mark_eV": -5.8, "upper_mark_eV": -0.8}}, "states_at_the_fermi_level_per_eV_per_atom": 0.42, "mean_states_per_eV_per_atom_in_ranges_from_the_fermi_level": {"−1.5 to 0 eV": 0.62, "−0.3 to 0 eV": 0.36, "0 to 0.3 eV": 0.45, "0 to 1.5 eV": 0.49}, "shares_at_the_fermi_level_percent": {"Te 5p": 40, "Pd 4d": 32, "Se 4p": 19, "Te 5s": 2, "the rest": 7}, "states_at_the_fermi_level_per_eV_per_atom_of_its_element": {"Pd 4d": 0.3, "Te 5s": 0.029, "Te 5p": 0.5, "Se 4p": 0.35}}, "structure": {"cell": {"a": 12.531, "b": 3.863, "c": 8.617, "beta": 111.68}, "sites": [["Pd", "4i", 0.0238, 0, 0.6858], ["Pd", "4i", 0.3339, 0, 0.8862], ["Te", "2a", 0, 0, 0], ["Te", "4i", 0.3698, 0, 0.6025], ["Se", "4i", 0.3291, 0, 0.1781]], "relaxed_in": "r²SCAN", "starting_structure": "a calculated one from the Alexandria database"}, "ground_state": {"method": "r²SCAN", "program": "our DFT code", "energy_above_hull_meV_per_atom": 75, "magnetic_order": "none"}, "notes_on_the_results": {"notes": ["Within 1.5 eV of the Fermi level the density of states, per eV and atom and averaged over about 0.1 eV, is highest (0.94) at the lower end of that range. Within 1.5 eV of the Fermi level it is lowest (0.34) at −0.20 eV."]}, "run_times": {"this_property": ["Our DFT code, r²SCAN single point with density of states (9 atoms, 500 k-points, 2,592-point k-mesh for the density of states): 53 s on 16 vCPUs (AMD EPYC)."]}}